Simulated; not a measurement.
{"formula": "TaBe", "space_group": "Cmcm", "property": "Bader charges", "method": {"name": "r²SCAN, with Bader's analysis of the density", "program": "our DFT code", "known_error": "In our tests on over 100 crystals, our DFT code's and VASP's mean charges of an element differed by 0.01 e in the median, and by about 0.3 e at most, in perchlorates, where our DFT code's match a calculation with all the electrons."}, "notes": ["A Bader charge is not an oxidation state: in a salt it's usually smaller, and in an alloy it also counts how the atoms share the space.", "Our own script averages the atoms' charges, and gives any maximum of the density on a bond between two like atoms of a non-metal or metalloid to those atoms.", "Electrons between the atoms, as in an electride, count as an atom's unless the density has a maximum there.", "The values leave out spin–orbit coupling."], "values": {"mean_charges_e": {"Ta": 0.44, "Be": 0.23}, "mean_basin_volumes_Å3": {"Ta": 17.1, "Be": 6.7}, "electrons_outside_the_atoms_per_formula_unit": 0.68}, "structure": {"cell": {"a": 3.392, "b": 9.154, "c": 3.36}, "sites": [["Ta", "4c", 0, 0.1492, 0.25], ["Be", "4c", 0, 0.4334, 0.25]], "relaxed_in": "r²SCAN", "starting_structure": "a calculated one, made by putting other elements into a structure from the Materials Project or the Crystallography Open Database and relaxing it with the learned potential PET-OMat"}, "ground_state": {"method": "r²SCAN", "program": "our DFT code", "energy_above_hull_meV_per_atom": 13, "magnetic_order": "none"}, "notes_on_the_results": {"notes": ["The density has maxima away from the nuclei, whose 0.68 electrons per formula unit belong to no atom.", "The basins leave out 9% of the cell, where the density is under 0.001 electrons per bohr³ or belongs to no atom."]}, "run_times": {"this_property": ["Our DFT code, r²SCAN single point with Bader charges (4 atoms, 4,200 k-points): 30 s on 4 vCPUs (AMD EPYC)."]}}